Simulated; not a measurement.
{"formula": "Mn4NiAl5", "space_group": "P4/mmm", "property": "electric field gradients and quadrupole couplings", "method": {"name": "r²SCAN", "program": "our DFT code", "known_error": "In our tests on 74 crystals, none a known magnet or with a U, 83 quadrupole couplings lay typically 10% from the measured ones, but small ones can be far off, and in four salts with nearly degenerate d orbitals Fe's Mössbauer splittings were mostly 1.6 to 3 times too large."}, "notes": ["The gradients are for atoms at rest. Vzz is the tensor's principal value of largest size. A coupling is the size of eQVzz/h, for the isotope's tabulated quadrupole moment Q (Stone, IAEA, INDC(NDS)-0833, 2021). A site's number counts its element's sites in the structure's order.", "The gradient at Ni is less sure than the known error says. In our repeats of gradients over 0.3 × 10²¹ V/m² that passed our other checks, our DFT code's and VASP's sizes differed by over a quarter at 17 of 48 sites of Ni and 12 of 44 of Ir, against 4% of all others.", "The gradients are those of the magnetic state, whose order, uneven filling of the orbitals or slight distortion can give a site a gradient or an asymmetry that the structure's symmetry forbids. Where it makes a site's atoms differ, the largest is given. An NQR line leaves out the hyperfine field of that order, which would split it.", "The remaining notes are on the crystal's structure and ground state.", "r²SCAN can give a metal moments that are too large, or that the real one lacks, and can choose the wrong order.", "r²SCAN's large moments on Mn made several metals' volumes over 5% too large in our tests."], "caution": "Some of these results are doubtful; see the notes after them.", "structure": {"cell": {"a": 2.789, "c": 17.241}, "sites": [["Mn", "2g", 0, 0, 0.1899], ["Mn", "2g", 0, 0, 0.3968], ["Ni", "1a", 0, 0, 0], ["Al", "1d", 0.5, 0.5, 0.5], ["Al", "2h", 0.5, 0.5, 0.0868], ["Al", "2h", 0.5, 0.5, 0.2935]], "relaxed_in": "r²SCAN", "starting_structure": "a guess, made by putting other elements into another crystal's structure, and relaxing or resizing it with learned potentials"}, "values": {"sites": {"Mn1": {"Vzz_1e21_V_per_m2": 4.6, "asymmetry": 0.0, "isotope": "55Mn", "quadrupole_coupling_size_MHz": 36.7, "highest_NQR_line_MHz": 11.0}, "Mn2": {"Vzz_1e21_V_per_m2": 5.23, "asymmetry": 0.0, "isotope": "55Mn", "quadrupole_coupling_size_MHz": 41.7, "highest_NQR_line_MHz": 12.5}, "Ni": {"Vzz_1e21_V_per_m2": 1.43, "asymmetry": 0.0, "isotope": "61Ni", "quadrupole_coupling_size_MHz": 5.61, "highest_NQR_line_MHz": 2.8}, "Al1": {"Vzz_1e21_V_per_m2": -0.7, "asymmetry": 0.0, "Vzz_axis": "along c", "isotope": "27Al", "quadrupole_coupling_size_MHz": 2.47, "highest_NQR_line_MHz": 0.741}, "Al2": {"Vzz_1e21_V_per_m2": -0.46, "asymmetry": 0.0, "Vzz_axis": "along c", "isotope": "27Al", "quadrupole_coupling_size_MHz": 1.63, "highest_NQR_line_MHz": 0.49}, "Al3": {"Vzz_1e21_V_per_m2": -0.7, "asymmetry": 0.0, "Vzz_axis": "along c", "isotope": "27Al", "quadrupole_coupling_size_MHz": 2.5, "highest_NQR_line_MHz": 0.75}}}, "ground_state": {"method": "r²SCAN", "program": "our DFT code", "energy_above_hull_meV_per_atom": 5, "magnetic_order": "antiferromagnetic"}, "notes_on_the_results": {"notes": ["By Löwdin's projections, Al1's p orbital along the axis of Vzz holds 0.93 electrons, and the two across it 0.82 each on average; Al2's p orbital along the axis of Vzz holds 0.89 electrons, and the two across it 0.82 each on average; Al3's p orbital along the axis of Vzz holds 0.93 electrons, and the two across it 0.82 each on average. These counts move charge from anions to cations, so they compare only between sites with like neighbours, and to about 0.03 electron. In our tests an imbalance of under 0.2 electron followed the gradient poorly.", "At Mn1, Mn2 and Ni, a coarser mesh of k-points may change the gradient by up to a quarter, or by 0.04 × 10²¹ V/m² where it is small."]}, "run_times": {"this_property": ["Our DFT code, r²SCAN single point with electric field gradients, 2 runs (20 atoms, spin-polarised): 28 s (324 k-points) and 48 s (722 k-points) on 16 vCPUs (AMD EPYC).", "Our DFT code, r²SCAN single point (20 atoms, 338 k-points, spin-polarised): 38 s on 16 vCPUs (AMD EPYC).", "Together these used 30 vCPU-minutes."]}}